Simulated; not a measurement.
{"material": "amorphous Ta₅₉Y₂₂Al₁₉ oxide", "nominal_atomic_percent": {"Al": 6.15, "O": 67.64, "Ta": 19.09, "Y": 7.12}, "how_its_cells_were_made": "The learned potential PET-MAD-S 1.6 cooled 6 melts of about 99 atoms (starting temperature 4000 to 4400 K) at 87 to 98 K/ps, with its pressure corrected to DFT's, to 45% of their starting temperature, and then to 300 K in a few ps. VASP, in r²SCAN+rVV10 without spin, then relaxed each glass's atoms and volume at 0 K. Springs kept the hot anions from pairing. So fast a quench leaves more disorder than a real glass has, and the composition may really crystallise or unmix.", "cell": "Number 3 of 6. One cell's values scatter about the glass's.", "atoms_in_the_cell": {"Al": 6, "O": 67, "Ta": 19, "Y": 7}, "structure": {"method": "A learned potential's quench, last relaxed in r²SCAN+rVV10 by our DFT code.", "cubic_cell_side_angstrom": 10.854, "positions_angstrom": {"Al": [[2.09, 9.59, 8.63], [3.16, 4.72, 10.37], [6.62, 7.22, 6.79], [6.9, 3.81, 3.44], [7.21, 7.61, 9.83], [5.93, 2.84, 10.57]], "O": [[1.12, 10.23, 2.96], [1.63, 7.31, 3.36], [7.36, 4.17, 5.15], [9.05, 6.99, 6.35], [1.33, 10.47, 5.71], [7.2, 8.12, 8.19], [4.97, 1.68, 0.64], [1.72, 10.73, 9.94], [10.02, 10.44, 1.05], [0.23, 5.52, 5.88], [7.24, 1.18, 10.67], [9.2, 5.97, 3.98], [3.14, 2.13, 8.86], [3.25, 10.39, 7.53], [3.13, 9.37, 4.58], [8.93, 10.68, 7.91], [5.02, 3.06, 6.54], [2.14, 3.38, 0.02], [6.99, 6.96, 5.04], [4.84, 4.35, 0.09], [9.98, 3.28, 5.2], [5.07, 8.04, 6.71], [0.52, 9.05, 7.9], [3.39, 1.19, 4.04], [0.07, 6.39, 8.57], [5.23, 0.26, 2.55], [9.87, 0.5, 5.25], [7.87, 6.08, 10.47], [2.33, 1.22, 1.55], [10.47, 8.7, 5.47], [7.18, 3.77, 0.57], [2.54, 1.91, 6.27], [5.4, 3.0, 3.16], [5.98, 5.61, 7.24], [7.74, 7.82, 2.69], [2.76, 3.51, 2.68], [2.44, 6.1, 0.32], [0.32, 1.66, 0.21], [3.42, 4.79, 8.65], [9.04, 2.49, 9.44], [0.69, 3.49, 8.59], [6.18, 0.45, 8.48], [3.17, 8.22, 8.95], [5.09, 6.86, 1.67], [9.76, 7.68, 0.44], [7.78, 2.18, 6.88], [6.41, 3.13, 8.87], [0.52, 0.96, 7.9], [4.26, 6.23, 4.35], [7.41, 9.05, 0.05], [7.53, 1.2, 4.32], [8.33, 3.01, 2.83], [1.87, 7.45, 6.17], [6.69, 5.37, 2.62], [7.54, 10.45, 2.15], [4.9, 9.78, 10.72], [8.53, 4.69, 7.42], [7.8, 9.43, 4.92], [10.66, 2.0, 2.69], [10.07, 8.48, 3.03], [1.72, 8.84, 0.85], [2.81, 4.73, 6.19], [5.57, 6.92, 10.14], [5.52, 8.83, 3.61], [5.23, 10.85, 5.58], [0.73, 4.83, 2.61], [10.41, 4.07, 0.57]], "Ta": [[1.1, 10.64, 1.04], [1.04, 3.21, 1.64], [3.24, 0.15, 5.66], [3.99, 1.98, 2.48], [6.69, 3.84, 7.1], [1.35, 1.99, 9.4], [6.13, 10.8, 0.81], [8.8, 7.87, 4.42], [1.33, 8.96, 4.27], [7.83, 1.28, 8.49], [5.7, 7.0, 3.53], [6.41, 10.53, 4.15], [10.54, 10.57, 6.86], [0.14, 7.21, 6.95], [6.3, 5.54, 0.65], [9.35, 1.93, 4.13], [9.24, 5.01, 5.6], [3.31, 3.28, 7.25], [8.84, 8.91, 1.45]], "Y": [[2.2, 5.33, 4.21], [0.62, 6.77, 1.43], [5.16, 9.5, 8.29], [3.62, 6.59, 7.27], [3.69, 7.91, 0.25], [9.75, 4.65, 9.36], [9.0, 2.26, 0.8]]}}, "density": {"method": "The volume that VASP's r²SCAN+rVV10 gave after the learned potential's quench.", "known_error": "It was 4% from the measured density (root mean square) in 45 oxide glasses and dense films.", "g_per_cm3": 6.88}, "thermal_conductivity": {"method": "Calculated by the harmonic theory of Allen and Feldman, in r²SCAN+rVV10 without spin, by our plane-wave PAW DFT code. That relaxed the cell's atoms again at its volume, to 0.003 eV/Å, and found its force constants by perturbation theory, at 500 eV and Γ. They were interpolated to 4×4×4 wavevectors, with the long-ranged forces of the Born charges. A mode's diffusivity sums its couplings to the others by the heat flux, and we gave that sum's delta function a Gaussian's standard deviation of 1.2 meV, which is four spacings of the lower half of the modes. The modes have Bose–Einstein statistics, and the structure is frozen at every temperature. Anharmonicity, the long free paths of sound waves, any electrons' heat and a film's interfaces are left out.", "known_error": "It usually reads low, and it failed its check on films. For about 55 bulk oxide glasses at room temperature, it gave a median 0.8 of the measured value, and 0.65 to 1.1 for eight in ten. About a quarter of those were measured as diffusivities, which we multiplied by our own heat capacities. For 19 oxide and nitride films the median was 0.8 too, but that range was 0.5 to 1.6, and it predicted the changes between one laboratory's films no better than assuming none. In–Zn and In–Ga–Zn oxides read 0.45 to 0.75, and no oxide of Hf or Zr could be checked. Other temperatures are nearly unchecked, and the cold values can be much lower still, as Si₃N₄'s was at 100 K.", "at_300_k_w_per_m_k": 0.738, "along_x_y_and_z_at_300_k_w_per_m_k": [0.723, 0.782, 0.709], "by_temperature_w_per_m_k": {"100 K": 0.363, "150 K": 0.501, "200 K": 0.605, "250 K": 0.681, "300 K": 0.738, "400 K": 0.811, "500 K": 0.854, "600 K": 0.88}}, "dielectric_response": {"method": "Perturbation theory in r²SCAN+rVV10 by our DFT code, on a shifted 2×2×2 mesh, with the ions' part from the harmonic modes at Γ. One soft mode can dominate that part in a cell.", "known_error": "These weren't themselves checked against measurements. In 356 oxide cells both constants were a median 2% above those of a method in VASP, whose static constant erred by about 25% against measured oxides. That one was 1.6 to 1.8 times too high for five of nine films with much La or Zr, and only 0.4 to 0.6 of the four highest measured constants, those of Nb₂O₅, SrTa₂O₆, LaLuO₃ and a bismuth borate.", "electronic_dielectric_constant": 4.1, "static_dielectric_constant": 17.8, "mean_born_charges_e": {"Al": 3.06, "O": -2.37, "Ta": 5.89, "Y": 4.12}}, "run_times": ["r²SCAN+rVV10 relaxation, perturbation theory with a field and Allen–Feldman sums in our DFT code (99 atoms): 510 s on 16 vCPUs (AMD EPYC)."]}